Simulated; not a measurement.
{"formula": "Mn2SnS4", "space_group": "Cmmm", "property": "Raman spectrum", "method": {"name": "harmonic modes at Γ, from force constants by displacements in r²SCAN, and Raman tensors by perturbation theory in PBEsol, with Placzek's formula for a powder's areas at 532 nm and 300 K, off resonance", "program": "The DFT code, with our own scripts for the modes, their symmetries and their areas", "known_error": "In our tests on 11 magnets with a gap, ten of them with a U, half of 62 measured Raman lines were met within 1.2%, and nine in ten within 3.8%."}, "notes": ["Strongest means of largest area. Widths aren't calculated, and a narrow line may stand taller.", "At third order the DFT code takes a magnet only in a GGA without a U, whose gap is usually far too narrow, and the response may then be several times too large. So the lines' areas, the permittivity and any longitudinal frequency are unsettled, and nothing that rests on them counts as a value.", "Only a few kinds of bond are examined in naming a mode's motion, so it may also stretch others.", "Scattering by magnons is left out.", "The values leave out spin–orbit coupling.", "The remaining notes are on the crystal's structure and ground state.", "r²SCAN can choose the wrong magnetic order, or give one to a crystal that really has none."], "caution": "Some of these results are doubtful; see the notes after them.", "structure": {"cell": {"a": 7.361, "b": 10.434, "c": 3.666}, "sites": [["Mn", "4e", 0.25, 0.25, 0], ["Sn", "2c", 0.5, 0, 0.5], ["S", "4g", 0.2564, 0, 0], ["S", "4j", 0, 0.2559, 0.5]], "relaxed_in": "r²SCAN", "starting_structure": "a calculated one from the Materials Project"}, "values": {"lines_allowed_by_symmetry": 6, "strongest_line_cm-1": null, "strongest_line_percent_of_area": null, "strongest_line_efficiency_1e-9_per_cm_per_sr": null, "total_efficiency_1e-9_per_cm_per_sr": null, "lines": [{"frequency_cm-1": 160, "symmetry": "B3g", "area_percent_of_strongest": null, "kinetic_energy_and_motion": "S 100%; stretches Mn–S"}, {"frequency_cm-1": 162, "symmetry": "B1g", "area_percent_of_strongest": null, "kinetic_energy_and_motion": "S 100%; stretches Mn–S"}, {"frequency_cm-1": 191, "symmetry": "B2g", "area_percent_of_strongest": null, "kinetic_energy_and_motion": "S 100%; stretches Sn–S"}, {"frequency_cm-1": 239, "symmetry": "Ag", "area_percent_of_strongest": null, "kinetic_energy_and_motion": "S 100%; stretches Sn–S"}, {"frequency_cm-1": 301, "symmetry": "B1g", "area_percent_of_strongest": null, "kinetic_energy_and_motion": "S 100%; stretches Mn–S"}, {"frequency_cm-1": 307, "symmetry": "Ag", "area_percent_of_strongest": null, "kinetic_energy_and_motion": "S 100%; stretches Sn–S"}], "optical_modes_by_where_symmetry_allows_them": {"Raman": "2Ag + 2B1g + B2g + B3g", "infrared": "3B1u + 4B2u + 4B3u", "neither Raman nor infrared": "Au"}, "mean_electronic_permittivity_in_PBEsol": null}, "ground_state": {"method": "r²SCAN", "program": "dft", "energy_above_hull_meV_per_atom": 19, "magnetic_order": "antiferromagnetic"}, "notes_on_the_results": {"notes": ["By the unsettled areas, the line of largest area, at 307 cm⁻¹ and of symmetry Ag, has an efficiency of 15548 × 10⁻⁹ per cm and steradian, and 85% of the area of all the lines. Together, they have 18191 × 10⁻⁹ per cm and steradian.", "In the vibration at 307 cm⁻¹, with the largest move of an atom taken as 0.1 Å, the first-order changes of length include +0.05 to +0.07 Å for Sn–S (2.55 to 2.56 Å long).", "For the three strongest lines by the unsettled areas, the sites with at least 15% of the kinetic energy are: S1 (78%) and S2 (22%) in the Ag line at 307 cm⁻¹; S2 (65%) and S1 (35%) in the B1g line at 301 cm⁻¹; S2 (78%) and S1 (22%) in the Ag line at 239 cm⁻¹. An element's sites are numbered in the structure's order.", "With a least direct gap of only 0.56 eV in PBEsol, the Raman strengths are rough, and in our test a gap of 1.2 eV gave ZnO the wrong strongest line. They grow fast as a gap narrows, so any error in the gap shows in them, and a laser of 2.33 eV that is near the real gap, or above it, gives other strengths, by resonance.", "A separate calculation of its harmonic spectrum, by frozen waves, found no imaginary mode at its own wavevectors.", "The remaining notes are on the crystal's structure and ground state.", "Without a U, the gap in r²SCAN of a compound with moments on an open d shell can be several times too narrow."]}, "run_times": {"this_property": ["r²SCAN finite-difference Γ-point phonons with their ground state (7 atoms, 144 k-points, spin-polarised): 1.9 min on 16 vCPUs (AMD EPYC).", "PBEsol single point, 2 runs (7 atoms, spin-polarised): 8 s (72 k-points) and 10 s (250 k-points) on 4 vCPUs (AMD EPYC).", "PBEsol single point (7 atoms, 600 k-points, spin-polarised): 11 s on 16 vCPUs (AMD EPYC).", "PBEsol DFPT Raman tensors and χ⁽²⁾ with their ground state (7 atoms, 112 k-points, 768-point non-uniform k-mesh for the field's response in a reduced basis, spin-polarised): 39 min on 16 vCPUs (AMD EPYC).", "PBEsol single point with band energies, 2 runs (7 atoms, 600 k-points, spin-polarised): 8 s (bands at 37 k-points) and 13 s (bands at 448 k-points) on 16 vCPUs (AMD EPYC).", "Together these used 11 vCPU-hours."]}}